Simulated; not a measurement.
{"material": "amorphous Si₈₁H₁₉ at 2.066 g/cm³", "family": "covalent amorphous films", "design": {"base": "Si", "second": "H", "second_percent": 19, "third": null, "third_percent": 0, "fourth": null, "fourth_percent": 0, "packing": 92}, "nominal_atomic_percent": {"H": 19.0, "Si": 81.0}, "method": "One cell of this glass, which learned potentials quenched from the melt and DFT then relaxed. One cell's values scatter about the glass's. Springs hindered gas molecules from forming while it was hot, and where there is Si they also hinder any O from bonding to C or H. The density is an input. So fast a quench leaves far more dangling bonds than a real film has, and the composition may really crystallise or unmix. VASP then calculated the cells in r²SCAN+rVV10 at one k-point, without spin. A cell counts as relaxed if no force is over 0.15 eV/Å. A learned potential proposes how the ions follow a strain or a field, and directions in which it slides are pinned. That can leave one cell's modulus a fifth too high. The moduli are Voigt's averages, an upper bound. Neighbours are counted within 0.4 Å of the sum of their covalent radii but not across four-membered rings, and their means are over the atoms other than hydrogen. The mean bond length averages each kind of bond's median, and leaves out bonds to hydrogen. The formation energy is from the elements' crystals and molecules, whose runs had their own cutoff and k-meshes, with no correction. The electrons' responses are plain r²SCAN's. The spectrum is of independent electrons on a finer mesh, with the empty bands raised by HSE06's shift. The index is at 633 nm, from ε∞ in a finite field, with that spectrum's dispersion. A defect's absorption can pull a cell's index below √ε∞.", "check_against_measurements": {"summary": "Against measurements on deposited films, at their measured densities, this method's mean error, and its root-mean-square error in a change, were: Young's modulus 15% high and 31% (9 cases, and 4 with no value); index 31% high and 76% (10 cases, and 7 with no value); dielectric constant κ 4% low and 23% (13 cases, and 1 with no value). Over amorphous materials of all sorts, they were 1% high and 2% for 50 bond lengths, and 1% high and 13% for 53 coordination numbers. The index did no better than predicting no change. No formation energy or thermal conductivity was compared.", "properties": {"Young's modulus": {"bar": "missed, with an error in a change of 31%, against a bar of 22% and 143% for predicting no change", "least_change_taken_as_resolved": "37%"}, "dielectric constant κ": {"bar": "missed, with an error in a change of 23%, against a bar of 15% and 40% for predicting no change", "least_change_taken_as_resolved": "27%"}, "mean bond length": {"bar": "missed, with an error in a change of 2.7% among films, against a bar of 2% and 22% for predicting no change", "least_change_taken_as_resolved": "4%"}, "mean coordination number": {"bar": "missed, with an error in a change of 13% (15% among films), against a bar of 10% and 69% for predicting no change", "least_change_taken_as_resolved": "17%"}}, "failed": {"refractive index": "an error in a change of 76%, against a bar of 3.5% and 18% for predicting no change"}}, "atoms_in_the_cell": {"H": 22, "Si": 94}, "density_g_per_cm3": 2.066, "youngs_modulus_gpa": 91.057, "mean_coordination": 3.979, "mean_bond_length_angstrom": 2.362, "formation_energy_ev_per_atom": 0.21, "pressure_gpa": -0.668, "static_dielectric_constant": 12.526, "refractive_index": 3.807, "bulk_modulus_gpa": 54.878, "shear_modulus_gpa": 37.213, "electronic_dielectric_constant": 11.399, "hse06_gap_between_levels_at_gamma_ev": 0.846, "failures": [], "structure_from_the_learned_potential": {"cubic_cell_side_angstrom": 12.886, "positions_angstrom": {"H": [[12.621, 12.357, 11.825], [10.425, 0.931, 5.57], [12.611, 7.477, 3.461], [10.839, 3.215, 2.051], [11.033, 12.454, 6.853], [1.636, 12.814, 4.837], [1.815, 4.54, 1.408], [12.017, 6.66, 1.736], [12.049, 11.081, 5.336], [12.081, 3.054, 4.426], [1.933, 7.388, 10.022], [2.227, 3.202, 3.182], [9.915, 10.415, 7.597], [11.498, 2.537, 6.666], [3.781, 12.09, 3.129], [12.579, 2.66, 0.878], [9.514, 5.178, 0.763], [2.158, 1.281, 1.559], [9.246, 8.047, 5.018], [11.378, 0.105, 2.783], [0.028, 11.431, 3.034], [11.61, 5.213, 3.529]], "Si": [[6.223, 4.207, 10.454], [7.187, 5.455, 8.702], [12.223, 10.683, 9.196], [0.413, 9.271, 7.644], [12.151, 6.598, 11.543], [12.492, 3.12, 7.625], [3.266, 9.344, 10.135], [10.856, 9.82, 0.494], [9.43, 4.447, 5.751], [3.056, 10.848, 2.264], [10.336, 7.525, 8.21], [5.872, 3.791, 1.716], [3.8, 7.795, 6.676], [10.83, 3.616, 9.201], [1.873, 0.573, 9.807], [6.124, 11.506, 6.243], [7.894, 3.677, 2.889], [2.434, 0.351, 6.031], [3.186, 3.616, 4.247], [0.882, 10.254, 2.724], [10.378, 8.207, 11.694], [2.243, 5.064, 5.802], [7.973, 2.641, 5.005], [2.348, 7.249, 4.896], [7.454, 0.406, 6.988], [10.28, 9.494, 9.785], [10.39, 1.252, 9.418], [5.994, 2.327, 6.5], [7.771, 11.818, 12.25], [6.708, 7.408, 9.962], [6.877, 1.117, 12.426], [6.024, 9.246, 3.539], [8.441, 5.675, 3.991], [8.817, 2.441, 12.565], [7.287, 9.521, 6.824], [5.799, 5.114, 12.682], [10.589, 1.076, 11.742], [3.76, 11.553, 7.02], [9.87, 7.554, 3.707], [4.087, 4.083, 9.313], [4.509, 7.576, 11.018], [0.155, 7.049, 0.723], [6.646, 1.885, 10.246], [6.974, 7.156, 0.482], [4.929, 1.942, 8.677], [0.446, 8.505, 4.248], [2.289, 4.419, 10.702], [0.079, 5.108, 6.511], [3.441, 11.725, 0.164], [9.033, 0.527, 5.264], [2.751, 9.536, 7.818], [6.504, 11.525, 3.913], [4.766, 5.09, 3.34], [4.187, 1.67, 5.071], [0.898, 6.308, 9.928], [1.732, 2.237, 11.476], [3.571, 5.742, 12.165], [9.74, 9.233, 6.658], [8.238, 0.426, 9.164], [0.633, 11.732, 10.807], [9.44, 5.262, 8.044], [1.952, 10.246, 11.919], [3.021, 1.186, 0.342], [12.404, 2.501, 12.294], [5.034, 0.357, 3.249], [0.324, 9.38, 0.626], [9.567, 2.468, 1.865], [6.329, 5.946, 4.892], [11.585, 4.41, 4.781], [11.789, 12.715, 8.096], [8.406, 6.911, 11.594], [3.362, 6.88, 2.845], [12.642, 6.987, 7.95], [0.879, 1.103, 7.757], [2.143, 5.969, 1.121], [5.985, 4.729, 6.815], [11.96, 9.65, 5.747], [8.821, 11.692, 3.648], [5.855, 8.135, 5.598], [6.8, 9.644, 9.122], [8.407, 11.054, 10.049], [3.877, 5.488, 7.425], [5.599, 10.926, 12.374], [9.996, 0.19, 2.209], [11.354, 4.408, 11.352], [5.195, 1.593, 1.199], [3.979, 12.723, 9.031], [9.56, 9.588, 2.495], [5.02, 10.893, 10.109], [5.308, 8.694, 0.022], [4.266, 8.869, 2.098], [10.001, 12.014, 0.132], [7.767, 8.1, 2.487], [9.24, 4.743, 12.236]]}}, "structure_relaxed_by_dft": {"cubic_cell_side_angstrom": 12.886, "positions_angstrom": {"H": [[12.662, 12.404, 11.836], [10.322, 1.09, 5.328], [12.499, 7.388, 3.546], [10.827, 3.079, 2.149], [11.109, 12.6, 6.781], [1.499, 12.767, 4.874], [1.801, 4.478, 1.292], [11.99, 6.706, 1.706], [12.063, 11.102, 5.294], [12.177, 3.096, 4.468], [2.003, 7.336, 9.983], [2.258, 3.308, 3.11], [9.917, 10.486, 7.587], [11.555, 2.576, 6.757], [3.621, 11.47, 3.613], [12.587, 2.56, 0.942], [9.442, 5.225, 0.836], [2.21, 1.352, 1.647], [9.098, 8.144, 5.089], [11.343, 0.047, 2.814], [12.828, 11.341, 3.019], [11.509, 5.234, 3.632]], "Si": [[6.245, 4.253, 10.428], [7.242, 5.447, 8.667], [12.252, 10.748, 9.175], [0.429, 9.308, 7.635], [12.16, 6.61, 11.534], [12.562, 3.188, 7.702], [3.277, 9.393, 10.127], [10.915, 9.823, 0.453], [9.494, 4.134, 5.981], [3.03, 10.795, 2.416], [10.333, 7.574, 8.248], [5.925, 3.887, 1.664], [3.838, 7.795, 6.648], [10.878, 3.666, 9.271], [1.913, 0.586, 9.831], [6.086, 11.558, 6.187], [7.906, 3.671, 2.917], [2.369, 0.341, 6.001], [3.199, 3.644, 4.217], [0.834, 10.185, 2.719], [10.397, 8.23, 11.667], [2.266, 5.076, 5.789], [7.389, 1.913, 4.377], [2.339, 7.253, 4.888], [7.43, 0.478, 6.929], [10.311, 9.563, 9.781], [10.411, 1.308, 9.404], [5.856, 2.342, 6.507], [7.782, 11.828, 12.22], [6.724, 7.415, 9.905], [6.912, 1.148, 12.404], [5.903, 9.265, 3.451], [8.591, 5.419, 4.293], [8.857, 2.46, 12.566], [7.286, 9.582, 6.798], [5.82, 5.186, 12.641], [10.613, 1.073, 11.725], [3.744, 11.578, 6.986], [9.452, 7.527, 3.735], [4.109, 4.113, 9.296], [4.513, 7.59, 10.948], [0.161, 7.053, 0.707], [6.661, 1.92, 10.228], [6.984, 7.227, 0.434], [4.905, 1.928, 8.692], [0.381, 8.446, 4.254], [2.299, 4.423, 10.689], [0.116, 5.154, 6.534], [3.471, 11.746, 0.315], [9.007, 0.411, 5.206], [2.773, 9.547, 7.794], [6.427, 11.507, 3.833], [4.825, 5.112, 3.339], [4.101, 1.657, 5.029], [0.905, 6.318, 9.925], [1.779, 2.246, 11.517], [3.579, 5.772, 12.131], [9.75, 9.277, 6.68], [8.253, 0.49, 9.119], [0.666, 11.756, 10.821], [9.516, 5.291, 8.071], [2.009, 10.281, 11.956], [3.06, 1.213, 0.421], [12.435, 2.486, 12.346], [5.559, 0.739, 3.341], [0.374, 9.37, 0.594], [9.54, 2.37, 1.902], [6.417, 5.957, 4.88], [11.563, 4.402, 4.874], [11.822, 12.795, 8.071], [8.424, 6.942, 11.555], [3.343, 6.825, 2.834], [12.647, 7.031, 7.969], [0.932, 1.166, 7.786], [2.132, 5.925, 1.093], [6.042, 4.709, 6.768], [11.947, 9.681, 5.74], [8.796, 11.542, 3.629], [5.89, 8.156, 5.546], [6.806, 9.677, 9.11], [8.424, 11.104, 10.012], [3.93, 5.485, 7.382], [5.605, 10.948, 12.403], [9.972, 0.085, 2.209], [11.379, 4.415, 11.436], [5.265, 1.687, 1.177], [3.988, 12.704, 9.028], [9.693, 9.532, 2.498], [5.045, 10.92, 10.122], [5.279, 8.703, 12.854], [4.16, 8.801, 2.005], [10.013, 12.0, 0.097], [7.703, 8.282, 2.385], [9.246, 4.78, 12.293]]}}, "run_times": ["melt and quenches on learned NEPs in LAMMPS, and an anneal on PET-MAD-S 1.6, 6 runs (115 to 116 atoms): 2,136 to 4,852 s each on 4 vCPUs (AMD EPYC, Intel Xeon).", "r²SCAN+rVV10 relaxation in VASP, 6 runs (115 to 116 atoms): 225 to 1,155 s each on 16 vCPUs (AMD EPYC, Intel Xeon).", "r²SCAN response to a field in VASP, with no result: 8,788 s on 16 vCPUs (AMD EPYC).", "r²SCAN+rVV10 elastic constants in VASP, 6 runs (115 to 116 atoms): 396 to 1,229 s each on 16 vCPUs (AMD EPYC, Intel Xeon).", "HSE06 levels in VASP, 4 runs (115 to 116 atoms): 62 to 113 s each on 16 vCPUs (AMD EPYC, Intel Xeon).", "r²SCAN optical spectrum in VASP, 4 runs (115 to 116 atoms): 202 to 473 s each on 16 vCPUs (AMD EPYC, Intel Xeon).", "r²SCAN response to a field in VASP, 3 runs (115 to 116 atoms): 523 to 1,425 s each on 16 vCPUs (AMD EPYC, Intel Xeon).", "r²SCAN+rVV10 force constants in VASP, 3 runs (115 to 116 atoms): 369 to 799 s each on 16 vCPUs (AMD EPYC, Intel Xeon)."]}